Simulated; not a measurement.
{"formula": "SrCa2ScSe4", "space_group": "P2/m", "property": "Bader charges", "method": {"name": "r²SCAN+rVV10, with Bader's analysis of the density", "program": "our DFT code", "known_error": "In our tests on over 100 crystals, our DFT code's and VASP's mean charges of an element differed by 0.01 e in the median, and by about 0.3 e at most, in perchlorates, where our DFT code's match a calculation with all the electrons."}, "notes": ["A Bader charge is not an oxidation state: in a salt it's usually smaller, and in an alloy it also counts how the atoms share the space.", "Our own script averages the atoms' charges, and gives any maximum of the density on a bond between two like atoms of a non-metal or metalloid to those atoms.", "Electrons between the atoms, as in an electride, count as an atom's unless the density has a maximum there."], "values": {"mean_charges_e": {"Sr": 1.43, "Ca": 1.46, "Sc": 1.68, "Se": -1.51}, "mean_basin_volumes_Å3": {"Sr": 17.9, "Ca": 13.8, "Sc": 12.6, "Se": 35.8}}, "structure": {"cell": {"a": 7.169, "b": 4.124, "c": 7.21, "beta": 109.24}, "sites": [["Sr", "1a", 0, 0, 0], ["Ca", "1e", 0.5, 0.5, 0], ["Ca", "1g", 0.5, 0, 0.5], ["Sc", "1f", 0, 0.5, 0.5], ["Se", "2m", 0.2407, 0, 0.7317], ["Se", "2n", 0.2511, 0.5, 0.2678]], "relaxed_in": "r²SCAN+rVV10", "starting_structure": "a calculated one from the Alexandria database"}, "ground_state": {"method": "r²SCAN+rVV10", "program": "our DFT code", "energy_above_hull_meV_per_atom": 83, "magnetic_order": "none"}, "run_times": {"this_property": ["Our DFT code, r²SCAN+rVV10 single point with Bader charges (8 atoms, 420 k-points): 15 s on 16 vCPUs (AMD EPYC)."]}}